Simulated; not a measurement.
{"formula": "Ag2WO4", "space_group": "Pnnm", "property": "the electronic and static permittivities, Born charges and optical vibrations at Γ", "method": {"name": "the dielectric response, starting from the crystal as relaxed in r²SCAN", "program": "our DFT code", "run_in": "r²SCAN", "as_run": ["Our DFT code calculated the response to a field and the vibrations at Γ by perturbation theory in r²SCAN, for the relaxed crystal."], "by_quantity": ["birefringence: r²SCAN, of the electrons alone, at long wavelengths; in size", "refractive index: r²SCAN, of the electrons alone, at long wavelengths"], "in_general": "Perturbation theory gives the electronic permittivity and, except in most magnets, the Born charges. Where it can't take the ground state's functional, another stands in. Harmonic vibrations give the ions' part. Against measurements, r²SCAN's electronic permittivity was typically 5% off (HSE06's 2%), at worst 31% high or 66% low, and the top frequency 3%. Across 120 crystals, r²SCAN's static permittivity was typically 4% off below 20, and 21% above. Our DFT code gives the electrons' response and force constants. A repeat uses VASP. Our own scripts take slopes where runs give only forces or Berry phases, impose symmetry and sum rules, find the modes, and apply Gonze and Lee's formulas."}, "notes": ["Our DFT code calculated the response to a field and the vibrations at Γ by perturbation theory in r²SCAN, for the relaxed crystal."], "caution": "Some of these results are doubtful; see the notes after them.", "structure": {"cell": {"a": 6.169, "b": 10.136, "c": 12.125}, "sites": [["Ag", "2a", 0, 0, 0], ["Ag", "2c", 0, 0.5, 0], ["Ag", "4e", 0, 0, 0.2818], ["Ag", "8h", 0.0117, 0.2456, 0.1491], ["W", "4f", 0, 0.5, 0.3558], ["W", "4g", 0.4858, 0.7262, 0], ["O", "4g", 0.2961, 0.3896, 0], ["O", "4g", 0.3391, 0.916, 0], ["O", "8h", 0.1655, 0.6535, 0.3896], ["O", "8h", 0.1823, 0.1748, 0.3867], ["O", "8h", 0.1857, 0.4228, 0.2637]], "relaxed_in": "r²SCAN", "starting_structure": "a calculated one from the Materials Project"}, "values": {"electronic_permittivity": 5.29, "static_permittivity": null, "refractive_index": 2.301, "birefringence": 0.182, "lowest_optical_vibration_at_Γ_in_cm⁻¹": -23, "highest_vibration_at_Γ_without_the_longitudinal_shift_in_cm⁻¹": 890, "highest_vibration_at_Γ_with_the_longitudinal_shift_in_cm⁻¹": 895}, "notes_on_the_results": {"notes": ["Electronic permittivity ε∞, with the ions held: 5.80 along a, 5.11 along b and 4.96 along c, with a mean of 5.29. Well below the gap and above the vibrations, the mean gives a refractive index of 2.301, and the birefringence is 0.182.", "Born charges in e, as means over directions, with their range over an element's sites: Ag +1.34 to +1.44, W +5.78 to +5.80, O −2.40 to −1.97.", "The static permittivity is too unsure to count as a result. A vibration at Γ is imaginary, at 23i cm⁻¹, so in r²SCAN the crystal would distort, unless zero-point motion or heat holds it. The ions' response holds only at a minimum. Moving the atoms along the vibration at 23i cm⁻¹ would lower the space group to P2_1/c. As calculated, the static permittivity would be 12.5 along a, 27.2 along b and 22.5 along c, with a mean of 20.8.", "Optical vibrations at Γ, without the longitudinal shift, run from 23i to 890 cm⁻¹, and number 165. The lowest one's kinetic energy is 51% Ag, 28% O and 21% W, and the highest one's 97% O. With the field that a long polar wave brings, the highest frequency in any direction is 895 cm⁻¹.", "By site, the lowest vibration's kinetic energy is 36% Ag3, 17% O5, 15% Ag4, 11% W1 and 10% W2."], "on_the_method": {"caveats": ["The static permittivity is too unsure to count as a result. A vibration at Γ is imaginary, at 23i cm⁻¹, so in r²SCAN the crystal would distort, unless zero-point motion or heat holds it."]}}, "run_times": {"this_calculation": ["Our DFT code, r²SCAN DFPT Γ-point phonons, permittivity and Born charges with their ground state (56 atoms, 24 k-points, further k-points of its own for the field's response): 10 min on 16 vCPUs (AMD EPYC).", "Our DFT code, r²SCAN DFPT Γ-point phonons with their ground state (56 atoms, 90 k-points): 50 min on 16 vCPUs (Intel Xeon).", "Together these used 16 vCPU-hours."]}}